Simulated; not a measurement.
{"formula": "Ag2HgSnTe2S2", "space_group": "Fmm2", "property": "band gap", "method": {"name": "HSE06, without phonons or spin–orbit coupling, but for the values that name the coupling", "program": "dft", "known_error": "In our tests on 80 compounds of Cu or Ag, HSE06 missed the measured gap by 0.35 eV on average, and was usually too narrow."}, "notes": ["The change that spin–orbit coupling makes to the gap is from HSE06 made self-consistent with it.", "The remaining notes are on the crystal's structure and ground state.", "r²SCAN+rVV10 puts Cu's and Ag's filled d levels too high, so such a compound's gap is typically 0.6 to 1.1 eV too narrow, and can close."], "caution": "Some of these results are doubtful; see the notes after them.", "structure": {"cell": {"a": 8.416, "b": 8.862, "c": 12.253}, "sites": [["Ag", "8b", 0.25, 0.25, 0], ["Hg", "4a", 0, 0, 0.2178], ["Sn", "4a", 0, 0, 0.7135], ["Te", "8c", 0, 0.2448, 0.8508], ["S", "8d", 0.2366, 0, 0.5963]], "relaxed_in": "r²SCAN+rVV10", "starting_structure": "a calculated one from the Open Quantum Materials Database"}, "values": {"band_gap_eV": 0.31, "gap_type": "direct", "valence_top_at": "Γ", "conduction_bottom_at": "Γ", "least_direct_gap_eV": 0.31, "band_gap_with_spin_orbit_eV": 0.26, "least_direct_gap_with_spin_orbit_eV": 0.26}, "ground_state": {"method": "r²SCAN+rVV10", "program": "dft", "energy_above_hull_meV_per_atom": 80, "band_gap_eV": 0.0, "band_gap_with_spin_orbit_eV": 0.0, "magnetic_order": "none"}, "notes_on_the_results": {"notes": ["In so narrow a gap the coupling may have inverted the bands, which this calculation doesn't check."]}, "run_times": {"this_property": ["HSE06 single point with band energies, 6 runs (8 atoms): from 23 s (45 k-points, bands at 6 k-points) to 50 s (75 k-points, bands at 4 k-points) on 16 vCPUs, summing to 3.6 min.", "HSE06 single point, 2 runs (8 atoms): 33 s (45 k-points) and 50 s (75 k-points) on 16 vCPUs (AMD EPYC).", "HSE06+SOC single point with band energies, 6 runs (8 atoms, 45 k-points): from 3.0 min (bands at 1 k-point) to 8.9 min (bands at 17 k-points) on 16 vCPUs (AMD EPYC), summing to 34 min.", "Together these used 10 vCPU-hours."]}}